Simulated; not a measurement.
{"step": "CCC* → C2* + C*", "face": "Mo(110)", "about": "Part of a network of reactions for the thermal atomic layer deposition of Mo on itself. The slab was cut from the crystal at rev-vdW-DF2's lattice (a = 3.149 Å), and is 6.7 Å thick, with its lowest 50% of atoms held. In rev-vdW-DF2's tests of this slab with Cl, CO and an adatom, a finer k-mesh than the energies' moved an energy of adsorption by up to 0.03 eV (1.5%), a wider cell (where the site was the same) by 0.02 eV (0.8%), and more held layers by 0.02 eV (0.9%), where the percentages are of those energies' mean size. ", "method": "Plane-wave PAW DFT in our DFT code. rev-vdW-DF2 made the structures and vibrations, from starts that learned potentials proposed, and r²SCAN+rVV10, optB88-vdW and RPBE are single points on those structures. optB88-vdW is close kin to rev-vdW-DF2, so their agreement shows little, and RPBE has no dispersion, so it binds large fragments too weakly. A star marks what is adsorbed. Each fragment is alone in its cell on a clean face, where a film that grows is crowded and rough. Energies are electronic, with no zero-point energy unless they say so. The slab is Mo64, with its lowest 32 atoms held, in a cell of 1.12 nm² by 22.5 Å, with a dipole correction. Its k-mesh is 2×2 shifted for structures and 3×3 for energies, which are extrapolated from a Gaussian smearing of 0.2 eV. Each energy had a search for lower electronic states. rev-vdW-DF2's also tested for a magnet, and the other methods have spin only where it found one. Wavenumbers are with the slab held still, so by the reduced mass the stretch of a bond to one of its atoms is too low, by up to about half where that atom is much the lighter. Reactants and products are each at their lowest found, and apart, from runs that aren't among those timed here. Atoms count as bonded within 1.22 times the sum of their covalent radii plus 0.1 Å, and hollows of different stacking aren't told apart.", "search": "The learned potential PET-MAD began 18 scans and 40 guesses with the bonds half made, and refined the lowest, which it also tried at 24 other places. Another learned potential climbed from 32 copies of the lowest tops. DFT tried 2 of the lowest paths, and a lower one may exist. Moves between sites and conformers are taken to be faster than the step. One calculator jumped between all these structures, which is the likely cause of any warning on its trajectory's energy.", "known_errors": ["Against 15 barriers of small molecules on Ru, Rh, Ir and NiAl, derived from measurements (three are those of functionals that match molecular beams, one of them RPBE), the mean absolute error was 0.41 eV (46% of the mean size) in rev-vdW-DF2, 0.50 (55%) in r²SCAN+rVV10, 0.35 (39%) in optB88-vdW and 0.16 (18%) in RPBE. On average rev-vdW-DF2 put the 7 from the gas 0.56 eV (77%) too low, the 5 splittings on the surface 0.29 eV (31%) too low and the 3 recombinations 0.28 eV (22%) too high. In rev-vdW-DF2, 29 differences between them of over 0.2 eV (0.87 on average) were 58% off, and 86% had the right sign. So rev-vdW-DF2 missed our pass mark (0.2 eV and 25%, with differences under 50% off and 85% right in sign). RPBE met it. Trends between faces are barely tested. No measured case had a halogen, a precursor or a large ligand, or was on Mo or a silicide.", "No measured case had B, Si, P, a bare cluster or a C–C scission, and the error in an energy of formation grows with each atom.", "A random 162 steps were searched again on PET-MAD alone, about three times as hard and from another seed. In rev-vdW-DF2 its top was over 0.1 eV lower (about 14% of a typical barrier) in 24, and that much higher in 11. Only 10 of the lower ones were converged saddles that lead to the products, and those were at most 0.5 eV lower.", "As a test of the program alone, VASP made r²SCAN+rVV10 single points on the same structures for 1099 steps of smaller fragments without spin. Its barriers differed from our DFT code's by a mean 0.004 eV (0.6% of their mean size), and by at most 0.03."], "outcome": "The top is a saddle that was converged on DFT's forces, with a negative curvature along its mode. DFT relaxations from its two sides gave the structures before and after it. Those could stop at 0.05 eV/Å, so either may be a shelf and no true minimum.", "top_above_the_reactants_eV": {"rev-vdW-DF2": 0.87, "r²SCAN+rVV10": 0.92, "optB88-vdW": 0.89, "RPBE": 0.9, "range": "0.05 eV, 6% of their mean size (0.05 eV without RPBE)"}, "reaction_energy_eV": {"rev-vdW-DF2": -0.78, "r²SCAN+rVV10": -0.87, "optB88-vdW": -0.78, "RPBE": -0.69, "range": "0.18 eV, 23% of their mean size (0.09 eV without RPBE)", "signs": "agree"}, "rates": {"about": "By transition-state theory, at kT/h over the highest in free energy of the top and the two sides, with no tunnelling, diffusion or count of equivalent paths. Where two fragments meet, a constant is per site, and is to be multiplied by both coverages. The adsorbate's atoms vibrate harmonically on a rigid slab, with imaginary modes and those under 50 cm⁻¹ raised to that, which understates the entropy of what is loosely bound.", "°C": [200, 300, 400], "forward": {"rev-vdW-DF2_zero_point_change_to_the_top_eV": -0.06, "rev-vdW-DF2_prefactor_over_the_top_at_300_°C_per_s": "8.3e+12", "log10_rate_constant_per_s": {"rev-vdW-DF2": [4.2, 5.8, 6.9], "r²SCAN+rVV10": [3.7, 5.4, 6.5], "optB88-vdW": [3.9, 5.6, 6.7], "RPBE": [3.9, 5.5, 6.7], "range": [0.5, 0.4, 0.4], "range_without_RPBE": [0.5, 0.4, 0.4]}}, "backward": {"rev-vdW-DF2_zero_point_change_to_the_top_eV": -0.05, "rev-vdW-DF2_prefactor_over_the_top_at_300_°C_per_s": "8.7e+12", "log10_rate_constant_per_s": {"rev-vdW-DF2": [-4.2, -1.2, 1.0], "r²SCAN+rVV10": [-5.6, -2.4, 0.0], "optB88-vdW": [-4.4, -1.4, 0.8], "RPBE": [-3.6, -0.6, 1.4], "range": [2.0, 1.8, 1.4], "range_without_RPBE": [1.4, 1.2, 1.0]}}}, "in_rev-vdW-DF2": {"apart": {"CCC*": "C to 3 Mo (×3)", "C*": "C to 5 Mo", "C2*": "C to 3 Mo (×2)"}, "along_the_path": {"before": {"eV_against_the_top_on_the_structures_mesh": -0.87, "parting_C1–C2_Å": 1.4, "bonded": "C to 3 Mo (×3)"}, "top": {"eV_against_the_top_on_the_structures_mesh": 0.0, "parting_C1–C2_Å": 1.87, "bonded": "C to 4 Mo; C to 3 Mo (×2)"}, "after": {"eV_against_the_top_on_the_structures_mesh": -1.18, "parting_C1–C2_Å": 2.81, "bonded": "C to 5 Mo; C to 3 Mo (×2)"}}, "at_the_top": {"bonds_to_the_slab_Å": {"C1–Mo(s)": [2.06, 2.06, 2.19, 2.48], "C2–Mo(s)": [2.09, 2.21, 2.29], "C3–Mo(s)": [2.1, 2.17, 2.19]}, "own_bonds_Å": {"C1–C2": 1.87, "C2–C3": 1.38}, "bader_charge_e": -2.2, "bader_charges_e": {"C1": -0.94, "C2": -0.55, "C3": -0.71}, "work_function_eV": {"clean": 4.84, "with_it": 5.0}, "d_band_centre_of_the_bonded_atoms_when_clean_eV": -0.21, "largest_move_of_a_slab_atom_Å": 0.32, "wavenumbers_cm-1": "446i 343 410 414 436 492 505 532 1230", "structure_Å": "C1 0.00 0.00 1.03; C2 -0.16 1.83 1.39; C3 -1.28 2.64 1.38; Mo(s) -0.86 -1.61 0.07; Mo(s) -1.69 0.97 0.04; Mo(s) 1.84 -1.38 0.09; Mo(s) 1.33 1.24 0.05; Mo(s) 0.14 3.68 0.08; Mo(s) -2.62 3.67 0.14"}}, "run_times": ["a search for a fragment's poses with the learned potential PET-MAD (67 atoms): 213 s on 16 vCPUs (AMD EPYC).", "a search for a step's saddles with the learned potential PET-MAD (67 atoms): 303 s on 16 vCPUs (AMD EPYC).", "rev-vdW-DF2 search for a saddle and its ends in our DFT code, with the learned potential PET-MAD choosing the steps, 2 runs (67 atoms): 345 to 347 s each on 16 vCPUs (AMD EPYC).", "rev-vdW-DF2 relaxation of a slab in our DFT code (64 atoms): 29 s on 16 vCPUs (AMD EPYC).", "rev-vdW-DF2 single point on a slab in our DFT code, with a search for lower electronic states, 3 runs (64 to 67 atoms): 19 to 242 s each on 16 vCPUs (AMD EPYC).", "r²SCAN+rVV10 single point on a slab in our DFT code, with a search for lower electronic states, 2 runs (64 to 67 atoms): 102 to 123 s each on 16 vCPUs (AMD EPYC).", "optB88-vdW single point on a slab in our DFT code, with a search for lower electronic states, 2 runs (64 to 67 atoms): 37 to 50 s each on 16 vCPUs (AMD EPYC).", "RPBE single point on a slab in our DFT code, with a search for lower electronic states, 2 runs (64 to 67 atoms): 32 s each on 16 vCPUs (AMD EPYC).", "searches for saddles and their ends with a learned potential, and not DFT (67 atoms): 15 s on one shared H100.", "rev-vdW-DF2 force constants of an adsorbate by finite differences in our DFT code (67 atoms): 305 s on 16 vCPUs (AMD EPYC)."]}